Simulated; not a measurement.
{"formula": "MnSO4", "space_group": "Cmcm", "property": "electronic permittivity and Born charges", "method": {"name": "HSE06 perturbation theory, with the ions held, on the structure from r²SCAN+U (U = 1.7 eV on Mn), in its magnetic order", "program": "dft", "known_error": "In our tests of HSE06 on 15 magnetic insulators, beside four in which it gave no value or didn't finish, the electronic permittivity was typically 6% from the measured one, and no crystal's mean error was much over 10%, except in two compounds of Eu, whose values were 20 and 51% too high."}, "notes": ["The indices and the reflectance, at normal incidence, hold well below the gap and above the vibrations, and the polarisability is by Clausius and Mossotti's relation. A single permittivity is a mean over directions, and the single index and the reflectance follow from the mean electronic permittivity. The principal indices are listed lowest first, and the birefringence is their spread.", "Tensors have x along a and y in the plane of a and b, and a Born tensor is that of the atom at its site's listed position, with a row for each direction of the field. An element's sites are numbered in the structure's order.", "The structure's stability wasn't tested in HSE06.", "The remaining notes are on the crystal's structure and ground state.", "In our tests on oxides of divalent Mn or Ni, the gap in r²SCAN with a U was mostly too narrow, by up to 1.8 eV.", "r²SCAN+U can choose the wrong magnetic order, or give one to a crystal that really has none."], "caution": "The crystal's structure or ground state is in some doubt; see the notes after the results.", "values": {"electronic_permittivity": 2.73, "refractive_index": 1.65, "principal_refractive_indices": [1.644, 1.652, 1.656], "birefringence": 0.012, "reflectance_below_the_gap": 0.06, "electronic_polarisability_Å3_per_formula_unit": 6.35, "electronic_permittivity_tensor": [[2.74, 0, 0], [0, 2.73, 0], [0, 0, 2.7]], "born_charges_e": [{"site": "Mn", "mean": 2.57, "tensor": [[2.52, 0, 0], [0, 2.63, -0.33], [0, 0.37, 2.55]]}, {"site": "S", "mean": 3.84, "tensor": [[4.17, 0, 0], [0, 3.83, 0], [0, 0, 3.54]]}, {"site": "O1", "mean": -1.51, "tensor": [[-0.97, 0, 0], [0, -1.83, -0.71], [0, -0.76, -1.72]]}, {"site": "O2", "mean": -1.7, "tensor": [[-2.37, -0.82, 0], [-0.85, -1.4, 0], [0, 0, -1.33]]}]}, "structure": {"cell": {"a": 5.285, "b": 8.078, "c": 6.826}, "sites": [["Mn", "4a", 0, 0, 0], ["S", "4c", 0, 0.3536, 0.25], ["O", "8f", 0, 0.2544, 0.0709], ["O", "8g", 0.2302, 0.4622, 0.25]], "relaxed_in": "r²SCAN+U (U = 1.7 eV on Mn)", "starting_structure": "a measured one from the Crystallography Open Database"}, "ground_state": {"method": "r²SCAN+U", "program": "dft", "energy_above_hull_meV_per_atom": 0, "magnetic_order": "antiferromagnetic"}, "notes_on_the_results": {"notes": ["The remaining notes are on the crystal's structure and ground state.", "In rougher runs, whose k-points may differ, another magnetic order has nearly the lowest one's energy, and a gap in r²SCAN+U that is about 0.6 eV narrower."]}, "run_times": {"this_property": ["HSE06 single point (12 atoms, 3×3×3 k-mesh, spin-polarised): 15 s on 16 vCPUs (AMD EPYC).", "HSE06 DFPT permittivity and Born charges with their ground state (12 atoms, 3×3×3 k-mesh, spin-polarised): 4.2 min on 16 vCPUs (AMD EPYC).", "Together these used 71 vCPU-minutes."]}}